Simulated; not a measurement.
{"formula": "HfO2", "space_group": "P2_1/c", "property": "point defect", "of": {"defect": "Al on Hf's site"}, "method": {"name": "r²SCAN supercell at one k-point, searched from several starting structures in PBEsol, relaxed in VASP, given its energies by single points in our DFT code, corrected for its size, and set against HSE06's band edges, with VASP's changes of energy in a larger supercell of 144 atoms", "program": "VASP 6.6.1 for the supercells' structures, with our DFT code for their energies, our DFT code for the band edges and the permittivity, and pydefect 0.10.1 for the correction", "known_error": "Twenty-four acceptors' levels were 0.26 eV from measured ones on average, and mostly too deep, and localised holes were up to 0.8 eV too deep; formation energies were 0.5 eV off for Schottky and Frenkel pairs, nearly all in halides, and a like calculation of neutral oxygen vacancies was 0.8 eV off; those tests had no larger supercell, with which 21 acceptors' error fell from 0.22 to 0.16 eV. All those tests but the oxygen vacancies' had VASP's energies for the supercells, and not our DFT code's. The cells weren't relaxed again in our DFT code, which would usually change the energies only slightly. A capture's relaxation and emission peak are more sensitive to that."}, "notes": ["Charges from +1 to −1 were calculated, in a supercell of 72 atoms whose images lie 9.5 Å apart. There, at one mean-value k-point, away from Γ, VASP relaxed 28 defect structures with PBEsol, and then, with r²SCAN, the best at each charge that the defect held. A relaxation stops, often at its first step in the second functional, once it is predicted to gain under 4 meV more in the first or 8 meV in the second, and that gain is counted. One that runs out of steps may have up to 50 meV left. The size correction (after Kumagai and Oba) uses a static permittivity of 15 to 20 by axis.", "The remaining notes are on the crystal's structure and ground state.", "The gap in r²SCAN is typically 20 to 30% too narrow, by our tests."], "caution": "Some of these results are doubtful; see the notes after them.", "values": {"host_band_gap_eV": 5.69, "stable_charges": [1, 0, -1], "transition_levels": [{"charges": "+1/0", "above_valence_band_eV": null, "below_conduction_band_eV": null}, {"charges": "0/-1", "above_valence_band_eV": 1.17, "below_conduction_band_eV": 4.52, "kind": "hole localised at the defect"}], "formation_energy_with_fermi_level_at_valence_band_top_eV": {"+1": 1.77, "0": 2.6, "-1": 3.77}, "formation_energy_with_fermi_level_in_mid_gap_eV": 0.92, "growth_for_these_energies": {"favours_the_defect": "most", "chemical_potentials_from_elements_at_0_K_eV": {"Al": -6.62, "Hf": -9.21}, "in_equilibrium_with": ["O₂ gas at 1000 K and 1 bar", "solid Al₂O₃ from the Materials Project"]}, "unpaired_electrons": {"+1": 0, "0": 1, "-1": 0}, "capture_of_a_carrier": {"charge_before": 0, "captures": "electron", "zero_phonon_line_eV": 4.52, "relaxation_energy_eV": 1.26, "mean_phonon_energy_meV": 50, "huang_rhys_factor": 25.3, "classical_barrier_to_nonradiative_capture_eV": 2.1, "emission_peak_if_radiative_eV": 3.26, "emission_width_at_300_K_eV": 0.68}}, "structure": {"cell": {"a": 5.115, "b": 5.181, "c": 5.296, "beta": 99.48}, "sites": [["Hf", "4e", 0.2238, 0.0419, 0.2918], ["O", "4e", 0.0519, 0.7424, 0.5216], ["O", "4e", 0.4302, 0.1667, 0.6556]], "relaxed_in": "r²SCAN", "starting_structure": "a measured one from the Crystallography Open Database"}, "ground_state": {"method": "r²SCAN", "program": "our DFT code", "energy_above_hull_meV_per_atom": 0, "magnetic_order": "none"}, "notes_on_the_results": {"notes": ["Aligned by the mean electrostatic potential, HSE06's valence-band top lies 0.69 eV below r²SCAN's, and its conduction-band bottom 0.45 eV above r²SCAN's, whose gap is 4.55 eV with the supercell's settings. These values leave out spin–orbit coupling, which hardly changes the ground state's gap. Unless it is said below, a deep level stays put while those edges move, so its depth changes by that edge's shift.", "The formation energies and levels are from single points in our DFT code with r²SCAN, at the same k-point, on the structures that VASP relaxed: the perfect cell's and the defect's at charges of +1, 0 and −1, and also as the trapped hole distorts it. The elements' energies are our DFT code's too, as the chemical potentials are. The structures, the spins, the orbitals that decide which states count, the changes in the larger supercell and the relaxation that follows a capture are VASP's. So are r²SCAN's own gap and band edges above, and the energy by which the perfect crystal traps a carrier, which therefore compares only roughly with the energies here.", "With r²SCAN, VASP also relaxed the states that are stable or nearly so in a larger supercell, of 144 atoms whose images lie 12.4 Å apart, and corrected them likewise. That changed their energies by +0.07 eV at +1, +0.02 eV at 0 with the hole trapped and +0.03 eV at −1. The results include those changes, while the structures, the relaxation that follows a capture and any other state's energy are the first cell's. Counting from the valence-band top, the first cell alone gave (+1/0) unsettled at 0.88 eV; (0/−1) at 1.16 eV.", "The level (+1/0) isn't settled, since if the localised hole comes out too deep, it comes out too near the valence band. The crossing (+1/−1) doesn't depend on that, and lies 1.00 eV above the valence-band top. At the level (0/−1) the hole is localised on a single O (one with 1 Al and 2 Hf neighbours). Its energy is taken from the orbital that it empties, in the distorted cell with that orbital filled, since r²SCAN would spread it out, and moves with the valence-band top from r²SCAN to HSE06.", "At a charge of −1, it has 6 O at 1.87 to 2.16 Å, where Hf had 7 O at 2.04 to 2.25 Å. At a charge of +1, it has 6 O at 1.82 to 2.35 Å, where Hf had 7 O at 2.04 to 2.25 Å, and lies 0.5 Å off the site, and one O atom has moved 1.1 Å off its site. At a charge of 0 the defect has the localised hole. 77% of its orbital is on one O. The O's bond to Al, of 1.97 Å, lengthens by 0.12 Å, and its 2 bonds to Hf, of 2.08 to 2.12 Å, lengthen by between 0.15 and 0.21 Å.", "At a charge of 0 the defect can capture an electron from the conduction-band bottom, which frees 4.52 eV. The atoms then move, by 3.1 amu^½ Å in mass-weighted distance, and give 1.26 eV to phonons, so the emission peaks at 3.26 eV. Of that relaxation, 0.36 eV is the correction for the cell's size, mostly for the ions' polarisation beyond it. The motion and its forces are only those within the cell. By the forces that set off that motion, the phonons' mean energy is 50 meV, and so the Huang–Rhys factor is 25. That makes the band 0.59 eV wide at half its height in the cold, and 0.68 eV at 300 K. The two states' parabolas cross 2.1 eV up, which is the classical barrier to capture without light. Any error in HSE06's gap passes into these energies. Stiff modes rule the phonons' mean energy, so the Huang–Rhys factor is a lower bound. In our tests in GaN, this method's emission peaks were 0.15 to 0.9 eV too low.", "By this method a hole also traps itself in the perfect crystal, by 0.40 eV, so no more than the rest of its depth binds it to the defect.", "These numbers aren't settled, and are only for information. Counted from the valence-band top, the runs put the level (+1/0) at 0.83 eV.", "O₂ is taken as no richer than at 1000 K and 1 bar, and all else is at 0 K. With the Fermi level less than 1.92 eV below the conduction-band bottom its energy is below zero, so it would form until it had pushed the Fermi level back.", "The charge 0 is stable by only 0.17 eV, which is within this method's error, so it may not be stable at all. This Al has no valence electron left to give once the defect's charge is −1, so at +1 the further holes are on the host's atoms, some of which may have formed a new bond. Only the nearest neighbours are listed, so longer bonds may be left out. HSE06 often makes so wide a gap too narrow, by a few tenths of an eV or, in the widest, by over 2 eV, so levels may lie further from one edge or both than is given, and one just inside the true gap may be missed. The edges' error also passes into the formation energies of charged states, and of those with a shallow or localised carrier."]}, "run_times": {"this_property": ["Our DFT code, r²SCAN single point, 6 runs: from 15 s (12 atoms, 72 k-points) to 38 s (72 atoms, 1 k-point, spin-polarised) on 4 vCPUs (Intel Xeon), summing to 2.6 min.", "Our DFT code, HSE06 single point with band energies (12 atoms, 40 k-points, bands at 5 k-points): 63 s on 16 vCPUs (Intel Xeon).", "Our DFT code, r²SCAN single point with band energies, 2 runs (12 atoms, 126 k-points): 9 s (bands at 16 k-points) and 15 s (bands at 4 k-points) on 4 vCPUs (Intel Xeon).", "Our DFT code, r²SCAN DFPT Γ-point phonons, permittivity and Born charges with their ground state (12 atoms, 72 k-points, further k-points of its own for the field's response): 29 s on 16 vCPUs (Intel Xeon).", "pydefect, finite-size charge corrections, 40 runs: 2 to 4 s each on 4 vCPUs, summing to 91 s.", "Its runs, timed or not, include those on the perfect crystal, and any on an element, but not those behind its hull of competing phases."]}}